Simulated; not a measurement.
{"material": "Si₀.₆₅₆₂₅Ge₀.₃₄₃₇₅/Si₀.₁₈₇₅Ge₀.₈₁₂₅ on Si₀.₄₆₈₇₅Ge₀.₅₃₁₂₅(110)", "family": "junctions of silicon, germanium and tin", "design": {"substrate": "Si0.46875Ge0.53125", "face": "110", "first": "Si0.65625Ge0.34375", "second": "Si0.1875Ge0.8125"}, "junction": "Si₀.₆₅₆₂₅Ge₀.₃₄₃₇₅/Si₀.₁₈₇₅Ge₀.₈₁₂₅ on Si₀.₄₆₈₇₅Ge₀.₅₃₁₂₅(110)", "substrate": "Si0.46875Ge0.53125", "face": "110", "method": "VASP. Each layer is strained to the substrate's lattice and relaxed in r²SCAN+rVV10. Its band edges are HSE06's, plus the shift that spin–orbit coupling gives the valence edge in r²SCAN. A superlattice of the two, relaxed in r²SCAN, lines them up. An alloy's conduction edge is the centre of its lowest unfolded valley. Its valence edge comes from the centre of its cell's three top levels, split again by the standard three-band formula, with its parents' calculated splitting under this strain and the cell's own strength of spin–orbit coupling.", "check_against_measurements": {"summary": "Against 19 measured junctions on (001), the barrier for holes missed by 0.10 eV on average, which passed narrowly. Most were measured by only one laboratory each, 17 have pure silicon as one side, and only three differ in tin, by up to 10%. The four barriers for electrons all join silicon to alloys with at most 35% germanium, so those in germanium-rich or tin alloys are unchecked, as are junctions of germanium with its tin alloys, the (110) face and the gaps.", "properties": {"barrier for holes": {"bar": "met", "least_change_taken_as_resolved": "0.2 eV"}, "barrier for electrons": {"bar": "missed, with only four measured junctions against the six needed, though those were 0.05 eV off on average", "least_change_taken_as_resolved": "0.2 eV"}}}, "limits": "The atoms are at rest and the interfaces abrupt. Each layer is taken as coherent and uniform, whether or not it could be grown so. This method's gaps are mostly too small, by up to about 0.3 eV in cubic III–V compounds, 0.5 in cubic II–VI ones and 0.9 in ZnO, so it can close a narrow gap that is really open. Against the centre of the top levels in cells of 256 atoms, in r²SCAN without spin–orbit coupling, an alloy's valence edge was mostly within 0.04 eV, but up to 0.12 too low in alloys of very unlike anions, whose highest, partly localised level lay up to 0.18 above it. The small cell also mixes the valleys, so the conduction edge can lie 0.3 eV above the cell's lowest level, and is then uncertain by about 0.1.", "definition": "A barrier is the step in energy that a carrier meets in passing from the first layer into the second, as the mean of the superlattice's two interfaces. For electrons it is the second layer's conduction edge less the first's, and for holes the first layer's valence edge less the second's.", "barriers_eV": {"HSE06": {"electrons": 0.226, "holes": -0.375}, "HSE06 with spin–orbit coupling": {"electrons": 0.226, "holes": -0.424}}, "alignment_as_calculated": "of type II, with electrons in the first layer and holes in the second, whose edges lie 0.57 eV apart", "first_layer": {"material": "Si0.65625Ge0.34375", "cell": "one special quasirandom structure of 32 atoms", "unstrained_a_by_Vegards_law_A": 5.507, "mean_strain_in_plane_percent": 0.74, "strain_along_growth_axis_percent": -0.54, "mean_tensile_stress_in_plane_GPa": 1.8, "mean_bond_lengths_A": {"Ge–Ge": 2.445, "Si–Ge": 2.401, "Si–Si": 2.369}, "band_gap_eV": {"HSE06": 1.019, "HSE06 with spin–orbit coupling": 0.994}, "HSE06_valleys_above_conduction_edge_eV": {"Δ": [0.0, 0.0, 0.02], "X": [0.11, 0.12, 0.07], "L": [0.51, 0.49, 0.63, 0.65], "Γ": [1.74]}, "splitting_of_top_two_valence_bands_from_its_parents_under_this_strain_eV": 0.071, "small_cells_own_highest_level_above_the_valence_edge_eV": 0.015, "structure_before_relaxing": {"cell_A": [[7.846, 0.0, 0.0], [0.0, 11.096, 0.0], [0.0, 0.0, 7.753]], "symbols": ["Si", "Si", "Si", "Ge", "Si", "Ge", "Ge", "Si", "Si", "Si", "Si", "Si", "Si", "Si", "Si", "Ge", "Ge", "Ge", "Ge", "Si", "Ge", "Si", "Ge", "Si", "Ge", "Si", "Si", "Si", "Si", "Si", "Ge", "Si"], "positions_A": [[0.0, 0.0, 0.969], [0.0, 1.387, 2.908], [1.962, 2.774, 2.908], [1.962, 4.161, 0.969], [0.0, 0.0, 4.846], [0.0, 1.387, 6.784], [1.962, 2.774, 6.784], [1.962, 4.161, 4.846], [0.0, 5.548, 0.969], [0.0, 6.935, 2.908], [1.962, 8.322, 2.908], [1.962, 9.709, 0.969], [0.0, 5.548, 4.846], [0.0, 6.935, 6.784], [1.962, 8.322, 6.784], [1.962, 9.709, 4.846], [3.923, 0.0, 0.969], [3.923, 1.387, 2.908], [5.885, 2.774, 2.908], [5.885, 4.161, 0.969], [3.923, 0.0, 4.846], [3.923, 1.387, 6.784], [5.885, 2.774, 6.784], [5.885, 4.161, 4.846], [3.923, 5.548, 0.969], [3.923, 6.935, 2.908], [5.885, 8.322, 2.908], [5.885, 9.709, 0.969], [3.923, 5.548, 4.846], [3.923, 6.935, 6.784], [5.885, 8.322, 6.784], [5.885, 9.709, 4.846]]}, "structure_after_relaxing": {"cell_A": [[7.846, 0.0, 0.0], [0.0, 11.096, 0.0], [0.0, 0.0, 7.746]], "symbols": ["Si", "Si", "Si", "Ge", "Si", "Ge", "Ge", "Si", "Si", "Si", "Si", "Si", "Si", "Si", "Si", "Ge", "Ge", "Ge", "Ge", "Si", "Ge", "Si", "Ge", "Si", "Ge", "Si", "Si", "Si", "Si", "Si", "Ge", "Si"], "positions_A": [[0.007, -0.038, 1.0], [0.021, 1.37, 2.909], [1.925, 2.775, 2.934], [1.931, 4.175, 0.997], [-0.021, -0.021, 4.81], [-0.008, 1.342, 6.775], [1.977, 2.772, 6.748], [1.956, 4.195, 4.813], [-0.022, 5.575, 0.97], [-0.007, 6.939, 2.905], [1.955, 8.286, 2.884], [1.936, 9.669, 0.969], [0.006, 5.559, 4.838], [0.021, 6.914, 6.777], [1.948, 8.285, 6.799], [1.932, 9.676, 4.841], [3.916, -0.036, 0.951], [3.901, 1.422, 2.905], [5.923, 2.804, 2.906], [5.913, 4.202, 0.969], [3.947, -0.019, 4.859], [3.931, 1.391, 6.779], [5.87, 2.803, 6.778], [5.888, 4.223, 4.841], [3.945, 5.576, 0.98], [3.929, 6.971, 2.929], [5.891, 8.313, 2.911], [5.909, 9.697, 0.996], [3.916, 5.562, 4.83], [3.902, 6.944, 6.755], [5.9, 8.313, 6.771], [5.914, 9.703, 4.812]]}}, "second_layer": {"material": "Si0.1875Ge0.8125", "cell": "one special quasirandom structure of 32 atoms", "unstrained_a_by_Vegards_law_A": 5.609, "mean_strain_in_plane_percent": -1.09, "strain_along_growth_axis_percent": 0.4, "mean_tensile_stress_in_plane_GPa": -1.9, "mean_bond_lengths_A": {"Ge–Ge": 2.429, "Si–Ge": 2.391, "Si–Si": 2.352}, "band_gap_eV": {"HSE06": 0.87, "HSE06 with spin–orbit coupling": 0.796}, "HSE06_valleys_above_conduction_edge_eV": {"Δ": [0.11, 0.11, 0.0], "X": [0.22, 0.22, 0.08], "L": [0.24, 0.26, 0.09, 0.08], "Γ": [0.72]}, "splitting_of_top_two_valence_bands_from_its_parents_under_this_strain_eV": 0.079, "small_cells_own_highest_level_above_the_valence_edge_eV": -0.006, "structure_before_relaxing": {"cell_A": [[7.846, 0.0, 0.0], [0.0, 11.096, 0.0], [0.0, 0.0, 7.985]], "symbols": ["Ge", "Ge", "Si", "Ge", "Ge", "Si", "Ge", "Ge", "Si", "Ge", "Ge", "Ge", "Ge", "Ge", "Ge", "Ge", "Ge", "Ge", "Ge", "Ge", "Ge", "Ge", "Si", "Ge", "Si", "Ge", "Ge", "Ge", "Ge", "Si", "Ge", "Ge"], "positions_A": [[0.0, 0.0, 0.998], [0.0, 1.387, 2.994], [1.962, 2.774, 2.994], [1.962, 4.161, 0.998], [0.0, 0.0, 4.99], [0.0, 1.387, 6.986], [1.962, 2.774, 6.986], [1.962, 4.161, 4.99], [0.0, 5.548, 0.998], [0.0, 6.935, 2.994], [1.962, 8.322, 2.994], [1.962, 9.709, 0.998], [0.0, 5.548, 4.99], [0.0, 6.935, 6.986], [1.962, 8.322, 6.986], [1.962, 9.709, 4.99], [3.923, 0.0, 0.998], [3.923, 1.387, 2.994], [5.885, 2.774, 2.994], [5.885, 4.161, 0.998], [3.923, 0.0, 4.99], [3.923, 1.387, 6.986], [5.885, 2.774, 6.986], [5.885, 4.161, 4.99], [3.923, 5.548, 0.998], [3.923, 6.935, 2.994], [5.885, 8.322, 2.994], [5.885, 9.709, 0.998], [3.923, 5.548, 4.99], [3.923, 6.935, 6.986], [5.885, 8.322, 6.986], [5.885, 9.709, 4.99]]}, "structure_after_relaxing": {"cell_A": [[7.846, 0.0, 0.0], [0.0, 11.096, 0.0], [0.0, 0.0, 7.964]], "symbols": ["Ge", "Ge", "Si", "Ge", "Ge", "Si", "Ge", "Ge", "Si", "Ge", "Ge", "Ge", "Ge", "Ge", "Ge", "Ge", "Ge", "Ge", "Ge", "Ge", "Ge", "Ge", "Si", "Ge", "Si", "Ge", "Ge", "Ge", "Ge", "Si", "Ge", "Ge"], "positions_A": [[-0.001, 0.035, 0.965], [0.025, 1.409, 2.983], [1.965, 2.797, 2.977], [1.962, 4.178, 1.012], [-0.001, 0.033, 5.009], [-0.025, 1.409, 6.972], [1.935, 2.77, 6.975], [1.963, 4.133, 4.958], [0.001, 5.54, 0.994], [-0.005, 6.9, 2.958], [1.957, 8.321, 2.979], [1.96, 9.71, 0.984], [0.001, 5.542, 4.978], [0.005, 6.902, 6.996], [1.988, 8.294, 6.977], [1.96, 9.697, 4.99], [3.923, 0.019, 0.995], [3.897, 1.411, 2.983], [5.881, 2.8, 2.979], [5.885, 4.178, 0.96], [3.923, 0.017, 4.977], [3.949, 1.409, 6.972], [5.91, 2.77, 6.977], [5.885, 4.133, 5.013], [3.923, 5.555, 0.966], [3.928, 6.901, 2.959], [5.888, 8.322, 2.979], [5.885, 9.71, 0.992], [3.923, 5.558, 5.009], [3.919, 6.902, 6.996], [5.858, 8.293, 6.978], [5.885, 9.696, 4.982]]}}, "superlattice_before_relaxing": {"cell_A": [[7.846, 0.0, 0.0], [0.0, 11.096, 0.0], [0.0, 0.0, 31.421]], "symbols": ["Si", "Si", "Si", "Ge", "Si", "Ge", "Ge", "Si", "Si", "Si", "Si", "Si", "Si", "Si", "Si", "Ge", "Ge", "Ge", "Ge", "Si", "Ge", "Si", "Ge", "Si", "Ge", "Si", "Si", "Si", "Si", "Si", "Ge", "Si", "Si", "Si", "Si", "Ge", "Si", "Ge", "Ge", "Si", "Si", "Si", "Si", "Si", "Si", "Si", "Si", "Ge", "Ge", "Ge", "Ge", "Si", "Ge", "Si", "Ge", "Si", "Ge", "Si", "Si", "Si", "Si", "Si", "Ge", "Si", "Ge", "Ge", "Si", "Ge", "Ge", "Si", "Ge", "Ge", "Si", "Ge", "Ge", "Ge", "Ge", "Ge", "Ge", "Ge", "Ge", "Ge", "Ge", "Ge", "Ge", "Ge", "Si", "Ge", "Si", "Ge", "Ge", "Ge", "Ge", "Si", "Ge", "Ge", "Ge", "Ge", "Si", "Ge", "Ge", "Si", "Ge", "Ge", "Si", "Ge", "Ge", "Ge", "Ge", "Ge", "Ge", "Ge", "Ge", "Ge", "Ge", "Ge", "Ge", "Ge", "Si", "Ge", "Si", "Ge", "Ge", "Ge", "Ge", "Si", "Ge", "Ge"], "positions_A": [[0.007, 11.058, 1.0], [0.021, 1.37, 2.909], [1.925, 2.775, 2.934], [1.931, 4.175, 0.997], [7.825, 11.075, 4.81], [7.838, 1.342, 6.775], [1.977, 2.772, 6.748], [1.956, 4.195, 4.813], [7.825, 5.575, 0.97], [7.839, 6.939, 2.905], [1.955, 8.286, 2.884], [1.936, 9.669, 0.969], [0.006, 5.559, 4.838], [0.021, 6.914, 6.777], [1.948, 8.285, 6.799], [1.932, 9.676, 4.841], [3.916, 11.06, 0.951], [3.901, 1.422, 2.905], [5.923, 2.804, 2.906], [5.913, 4.202, 0.969], [3.947, 11.077, 4.859], [3.931, 1.391, 6.779], [5.87, 2.803, 6.778], [5.888, 4.223, 4.841], [3.945, 5.576, 0.98], [3.929, 6.971, 2.929], [5.891, 8.313, 2.911], [5.909, 9.697, 0.996], [3.916, 5.562, 4.83], [3.902, 6.944, 6.755], [5.9, 8.313, 6.771], [5.914, 9.703, 4.812], [0.007, 11.058, 8.747], [0.021, 1.37, 10.656], [1.925, 2.775, 10.68], [1.931, 4.175, 8.743], [7.825, 11.075, 12.556], [7.838, 1.342, 14.521], [1.977, 2.772, 14.494], [1.956, 4.195, 12.56], [7.825, 5.575, 8.717], [7.839, 6.939, 10.651], [1.955, 8.286, 10.631], [1.936, 9.669, 8.716], [0.006, 5.559, 12.584], [0.021, 6.914, 14.523], [1.948, 8.285, 14.545], [1.932, 9.676, 12.587], [3.916, 11.06, 8.697], [3.901, 1.422, 10.651], [5.923, 2.804, 10.652], [5.913, 4.202, 8.715], [3.947, 11.077, 12.606], [3.931, 1.391, 14.526], [5.87, 2.803, 14.524], [5.888, 4.223, 12.587], [3.945, 5.576, 8.726], [3.929, 6.971, 10.676], [5.891, 8.313, 10.657], [5.909, 9.697, 8.743], [3.916, 5.562, 12.576], [3.902, 6.944, 14.501], [5.9, 8.313, 14.517], [5.914, 9.703, 12.558], [7.845, 0.035, 16.458], [0.025, 1.409, 18.476], [1.965, 2.797, 18.47], [1.962, 4.178, 16.505], [7.845, 0.033, 20.501], [7.822, 1.409, 22.465], [1.935, 2.77, 22.468], [1.963, 4.133, 20.451], [0.001, 5.54, 16.486], [7.841, 6.9, 18.45], [1.957, 8.321, 18.472], [1.96, 9.71, 16.477], [0.001, 5.542, 20.47], [0.005, 6.902, 22.489], [1.988, 8.294, 22.47], [1.96, 9.697, 20.483], [3.923, 0.019, 16.488], [3.897, 1.411, 18.475], [5.881, 2.8, 18.471], [5.885, 4.178, 16.452], [3.923, 0.017, 20.47], [3.949, 1.409, 22.465], [5.91, 2.77, 22.47], [5.885, 4.133, 20.506], [3.923, 5.555, 16.459], [3.928, 6.901, 18.452], [5.888, 8.322, 18.472], [5.885, 9.71, 16.485], [3.923, 5.558, 20.502], [3.919, 6.902, 22.489], [5.858, 8.293, 22.47], [5.885, 9.696, 20.475], [7.845, 0.035, 24.422], [0.025, 1.409, 26.44], [1.965, 2.797, 26.434], [1.962, 4.178, 24.469], [7.845, 0.033, 28.465], [7.822, 1.409, 30.429], [1.935, 2.77, 30.432], [1.963, 4.133, 28.415], [0.001, 5.54, 24.45], [7.841, 6.9, 26.415], [1.957, 8.321, 26.436], [1.96, 9.71, 24.441], [0.001, 5.542, 28.434], [0.005, 6.902, 30.453], [1.988, 8.294, 30.434], [1.96, 9.697, 28.447], [3.923, 0.019, 24.452], [3.897, 1.411, 26.439], [5.881, 2.8, 26.435], [5.885, 4.178, 24.416], [3.923, 0.017, 28.434], [3.949, 1.409, 30.429], [5.91, 2.77, 30.434], [5.885, 4.133, 28.47], [3.923, 5.555, 24.423], [3.928, 6.901, 26.416], [5.888, 8.322, 26.436], [5.885, 9.71, 24.449], [3.923, 5.558, 28.466], [3.919, 6.902, 30.453], [5.858, 8.293, 30.434], [5.885, 9.696, 28.439]]}, "superlattice_after_relaxing": {"cell_A": [[7.846, 0.0, 0.0], [0.0, 11.096, 0.0], [0.0, 0.0, 31.421]], "symbols": ["Si", "Si", "Si", "Ge", "Si", "Ge", "Ge", "Si", "Si", "Si", "Si", "Si", "Si", "Si", "Si", "Ge", "Ge", "Ge", "Ge", "Si", "Ge", "Si", "Ge", "Si", "Ge", "Si", "Si", "Si", "Si", "Si", "Ge", "Si", "Si", "Si", "Si", "Ge", "Si", "Ge", "Ge", "Si", "Si", "Si", "Si", "Si", "Si", "Si", "Si", "Ge", "Ge", "Ge", "Ge", "Si", "Ge", "Si", "Ge", "Si", "Ge", "Si", "Si", "Si", "Si", "Si", "Ge", "Si", "Ge", "Ge", "Si", "Ge", "Ge", "Si", "Ge", "Ge", "Si", "Ge", "Ge", "Ge", "Ge", "Ge", "Ge", "Ge", "Ge", "Ge", "Ge", "Ge", "Ge", "Ge", "Si", "Ge", "Si", "Ge", "Ge", "Ge", "Ge", "Si", "Ge", "Ge", "Ge", "Ge", "Si", "Ge", "Ge", "Si", "Ge", "Ge", "Si", "Ge", "Ge", "Ge", "Ge", "Ge", "Ge", "Ge", "Ge", "Ge", "Ge", "Ge", "Ge", "Ge", "Si", "Ge", "Si", "Ge", "Ge", "Ge", "Ge", "Si", "Ge", "Ge"], "positions_A": [[-0.002, 11.084, 0.982], [0.018, 1.373, 2.906], [1.924, 2.775, 2.934], [1.927, 4.172, 0.994], [7.826, 11.067, 4.799], [7.838, 1.339, 6.762], [1.978, 2.769, 6.743], [1.957, 4.195, 4.811], [7.816, 5.551, 0.996], [7.836, 6.929, 2.913], [1.95, 8.277, 2.879], [1.931, 9.704, 1.0], [0.007, 5.556, 4.845], [0.021, 6.909, 6.781], [1.947, 8.279, 6.797], [1.931, 9.665, 4.838], [3.924, 11.045, 0.986], [3.902, 1.427, 2.916], [5.923, 2.803, 2.902], [5.919, 4.167, 0.937], [3.947, 11.068, 4.861], [3.931, 1.386, 6.778], [5.869, 2.8, 6.766], [5.887, 4.227, 4.833], [3.954, 5.552, 0.965], [3.931, 6.963, 2.913], [5.895, 8.304, 2.912], [5.915, 9.702, 1.012], [3.914, 5.563, 4.823], [3.902, 6.94, 6.752], [5.9, 8.308, 6.768], [5.914, 9.695, 4.81], [0.007, 11.054, 8.733], [0.021, 1.357, 10.645], [1.923, 2.765, 10.679], [1.93, 4.168, 8.743], [7.827, 11.067, 12.55], [7.842, 1.39, 14.475], [1.986, 2.798, 14.488], [1.958, 4.201, 12.545], [7.824, 5.569, 8.717], [7.839, 6.94, 10.645], [1.953, 8.285, 10.618], [1.936, 9.667, 8.707], [0.007, 5.556, 12.572], [0.027, 6.897, 14.518], [1.957, 8.251, 14.515], [1.932, 9.665, 12.578], [3.916, 11.055, 8.696], [3.901, 1.413, 10.654], [5.925, 2.794, 10.643], [5.914, 4.196, 8.707], [3.946, 11.064, 12.611], [3.926, 1.408, 14.511], [5.859, 2.808, 14.491], [5.887, 4.229, 12.566], [3.946, 5.571, 8.725], [3.929, 6.975, 10.671], [5.893, 8.314, 10.647], [5.91, 9.695, 8.735], [3.915, 5.556, 12.563], [3.898, 6.902, 14.514], [5.892, 8.27, 14.49], [5.914, 9.691, 12.555], [7.856, 0.007, 16.479], [0.029, 1.407, 18.479], [1.965, 2.8, 18.47], [1.965, 4.182, 16.509], [7.844, 0.042, 20.513], [7.821, 1.413, 22.478], [1.933, 2.775, 22.473], [1.962, 4.133, 20.452], [0.009, 5.565, 16.459], [7.845, 6.911, 18.438], [1.962, 8.332, 18.476], [1.968, 9.671, 16.444], [-0.0, 5.545, 20.46], [0.005, 6.904, 22.484], [1.989, 8.298, 22.473], [1.96, 9.707, 20.487], [3.914, 0.031, 16.453], [3.894, 1.406, 18.462], [5.882, 2.8, 18.474], [5.881, 4.217, 16.486], [3.924, 0.025, 20.468], [3.95, 1.416, 22.465], [5.912, 2.775, 22.481], [5.886, 4.129, 20.512], [3.914, 5.579, 16.472], [3.924, 6.909, 18.468], [5.884, 8.331, 18.469], [5.879, 9.705, 16.469], [3.925, 5.556, 20.508], [3.919, 6.904, 22.492], [5.858, 8.296, 22.473], [5.885, 9.703, 20.477], [7.845, 0.04, 24.435], [0.026, 1.421, 26.451], [1.965, 2.809, 26.437], [1.962, 4.185, 24.472], [7.844, 0.041, 28.474], [7.817, 1.362, 30.475], [1.926, 2.745, 30.439], [1.962, 4.128, 28.429], [0.001, 5.546, 24.45], [7.842, 6.899, 26.42], [1.958, 8.322, 26.449], [1.96, 9.711, 24.449], [0.0, 5.544, 28.446], [-0.0, 6.918, 30.456], [1.98, 8.327, 30.467], [1.959, 9.706, 28.458], [3.923, 0.023, 24.453], [3.896, 1.42, 26.437], [5.88, 2.81, 26.446], [5.885, 4.185, 24.425], [3.924, 0.029, 28.431], [3.954, 1.394, 30.445], [5.921, 2.765, 30.467], [5.885, 4.128, 28.492], [3.923, 5.56, 24.424], [3.927, 6.898, 26.419], [5.887, 8.322, 26.447], [5.885, 9.711, 24.457], [3.924, 5.565, 28.477], [3.923, 6.944, 30.438], [5.866, 8.335, 30.462], [5.886, 9.707, 28.444]]}, "run_times": ["r²SCAN+rVV10 relaxation of a strained layer in VASP, 2 runs (32 atoms): 1,250 to 1,524 s each on 16 vCPUs (AMD EPYC).", "r²SCAN and HSE06 levels of a strained layer in VASP, 2 runs (32 atoms): 1,326 to 3,294 s each on 16 vCPUs (AMD EPYC).", "r²SCAN levels of a strained layer, without and with spin–orbit coupling, in VASP, 2 runs (32 atoms): 453 to 1,249 s each on 16 vCPUs (AMD EPYC).", "r²SCAN relaxation of the superlattice in VASP (128 atoms): 1,291 s on 60 vCPUs (AMD EPYC)."]}